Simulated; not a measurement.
{"formula": "RbMgHgBr5", "space_group": "C2/c", "property": "relaxed structure and formation energy", "method": {"name": "r²SCAN+rVV10", "program": "dft"}, "notes": ["A learned potential took the relaxation's first steps, and DFT finished it. No distortion of lower symmetry was looked for, except any that an order of spins or orbitals brings, so the crystal may be unstable against one.", "The values with spin–orbit coupling rest on a further run, with no atom moved. All the others leave it out.", "The hull is built from a list of measured and predicted phases of these elements, in the same method. Most of those were relaxed by a learned potential and then loosely by DFT, which in a few left the potential's cell as it was.", "A label such as Br1 counts that element's sites, in the structure's order.", "The formation energy is relative to bcc Rb, hcp Mg, solid Hg and solid Br₂.", "Our list of phases has no other structure of this formula, so none was compared.", "The gap of a halide in r²SCAN+rVV10 is typically 25 to 35% too narrow, by our tests."], "structure": {"cell": {"a": 9.087, "b": 12.283, "c": 9.829, "beta": 109.9}, "sites": [["Rb", "4e", 0, 0.3479, 0.25], ["Mg", "4a", 0, 0, 0], ["Hg", "4e", 0, 0.6815, 0.25], ["Br", "4e", 0, 0.0686, 0.25], ["Br", "8f", 0.1159, 0.1979, 0.5901], ["Br", "8f", 0.1965, 0.4337, 0.9635]], "relaxed_in": "r²SCAN+rVV10", "before_relaxation": {"source": "a calculated one from the Alexandria database", "space_group": "C2/c", "cell": {"a": 9.403, "b": 12.718, "c": 10.095, "beta": 111.73}, "sites": [["Rb", "4e", 0, 0.3399, 0.25], ["Mg", "4a", 0, 0, 0], ["Hg", "4e", 0, 0.6865, 0.25], ["Br", "4e", 0, 0.0633, 0.25], ["Br", "8f", 0.1083, 0.1967, 0.588], ["Br", "8f", 0.1982, 0.4392, 0.949]]}}, "values": {"formation_energy_eV_per_atom": -1.316, "energy_above_hull_meV_per_atom": 48, "cohesive_energy_eV_per_atom": 2.67, "band_gap_eV": 2.61, "gap_is_direct": false, "least_direct_gap_eV": 2.64, "density_g_per_cm3": 4.57, "volume_Å3_per_atom": 32.23, "magnetic_order": "none", "formation_energy_with_spin_orbit_eV_per_atom": -1.314, "band_gap_with_spin_orbit_eV": 2.54, "least_direct_gap_with_spin_orbit_eV": 2.54, "dimensions_of_bonding": 3, "is_polar": false, "nearest_neighbours_Å": {"Mg–Br": 2.6, "Hg–Br": 2.63, "Rb–Br": 3.35}, "neighbours": {"Rb": "9 Br at 3.35 to 3.96 Å", "Mg": "6 Br (2 at 2.60, 2 at 2.68 and 2 at 2.78 Å) [MgBr₆ octahedron, angles 84 to 96°]", "Hg": "4 Br (2 at 2.63 and 2 at 2.65 Å) [HgBr₄ tetrahedron, angles 97 to 118°]", "Br1": "2 Mg at 2.60 Å (142° apart) and 1 Rb at 3.43 Å", "Br2": "1 Hg at 2.63 Å, 1 Mg at 2.68 Å and 2 Rb at 3.35 and 3.64 Å", "Br3": "1 Hg at 2.65 Å, 1 Mg at 2.78 Å and 2 Rb at 3.50 and 3.96 Å"}, "lowest_mixture_of_other_formulas": [{"formula": "RbHgBr3", "space_group": "Pnma", "share_of_atoms": 0.625, "formation_energy_eV_per_atom": -1.157, "structure_is_by_analogy": true}, {"formula": "MgBr2", "space_group": "P-3m1", "share_of_atoms": 0.375, "formation_energy_eV_per_atom": -1.71, "structure_is_from": "the Materials Project"}], "energy_above_that_mixture_meV_per_atom": 48}, "notes_on_the_results": {"notes": ["Through its 6 Br, Mg shares corners with 2 Mg (Mg–Br–Mg 142°) and 4 Hg. Through its 4 Br, Hg shares corners with 4 Mg. That count leaves out Rb.", "No moments survive from a start with parallel spins.", "The band gap is indirect, from a point near k = (0, 0.67, 0) to Γ. The least direct gap lies at Γ. Here k is in the reciprocal axes of the conventional cell."], "on_the_method": {"known_error": "On compounds with a large volume per atom in our tests, it missed measured formation enthalpies by 0.06 eV per atom and volumes by 1.7% on average. Its competing phases and elements may have used any of our builds. Put on one zero, their energies agreed within 0.13 meV per atom in nine of ten, but about one magnetic run in fifty ended in another state."}}, "run_times": {"relaxation_and_ground_state": ["The learned potential PET-MAD, first guess at the structure, which DFT may not use (16 atoms): 11 s on 4 vCPUs (Intel Xeon).", "r²SCAN+rVV10 single point, 2 runs (16 atoms): 4 s (3×3×3 k-mesh, spin-polarised) and 13 s (84 k-points) on 16 vCPUs.", "r²SCAN+rVV10 single point (16 atoms, 16 k-points): 14 s on 4 vCPUs (Intel Xeon).", "r²SCAN+rVV10 relaxation (16 atoms, 3×3×3 k-mesh, 5 steps): 11 s on 16 vCPUs (Intel Xeon).", "r²SCAN+rVV10 single point with band energies, 2 runs (16 atoms, 3×3×3 k-mesh): 6 s (bands at 15 k-points) and 14 s (bands at 56 k-points) on 16 vCPUs (Intel Xeon).", "r²SCAN+rVV10+SOC single point with band energies (16 atoms, 16 k-points, bands at 13 k-points): 22 s on 16 vCPUs (Intel Xeon).", "Together these used 20 vCPU-minutes."]}}